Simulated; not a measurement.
{"step": "Al(CH3)2F* → Al(CH3)2* + F*", "face": "Rh(100)", "about": "Part of a network of reactions for the thermal atomic layer deposition of Rh on itself. The slab was cut from the crystal at rev-vdW-DF2's lattice (a = 3.811 Å), and is 7.6 Å thick, with its lowest 60% of atoms held. In rev-vdW-DF2 its surface energy is 14% above that of the lowest face that was tried, (111). In rev-vdW-DF2's tests of this slab with Cl, CO and an adatom, a finer k-mesh than the energies' moved an energy of adsorption by up to 0.01 eV (0.6%), a wider cell (where the site was the same) by 0.007 eV (0.4%), and more held layers by 0.02 eV (1.1%), where the percentages are of those energies' mean size.", "method": "Plane-wave PAW DFT in our DFT code. rev-vdW-DF2 made the structures and vibrations, from starts that learned potentials proposed, and r²SCAN+rVV10, optB88-vdW and RPBE are single points on those structures. optB88-vdW is close kin to rev-vdW-DF2, so their agreement shows little, and RPBE has no dispersion, so it binds large fragments too weakly. A star marks what is adsorbed. Each fragment is alone in its cell on a clean face, where a film that grows is crowded and rough. Energies are electronic, with no zero-point energy unless they say so. The slab is Rh80, with its lowest 48 atoms held, in a cell of 1.16 nm² by 25 Å, with a dipole correction. Its k-mesh is 2×2 shifted for structures and 3×3 for energies, which are extrapolated from a Gaussian smearing of 0.2 eV. Each energy had a search for lower electronic states. rev-vdW-DF2's also tested for a magnet, and the other methods have spin only where it found one. Wavenumbers are with the slab held still, so by the reduced mass the stretch of a bond to one of its atoms is too low, by up to about half where that atom is much the lighter. Reactants and products are each at their lowest found, and apart, from runs that aren't among those timed here. Free molecules and solids were relaxed in rev-vdW-DF2 too, in cells and meshes of their own, and each method has one cutoff for them and the slab. Atoms count as bonded within 1.22 times the sum of their covalent radii plus 0.1 Å, and hollows of different stacking aren't told apart.", "search": "The learned potential PET-MAD began 36 scans and 80 guesses with the bonds half made, and refined the lowest. Another learned potential climbed from 32 copies of the lowest tops. DFT tried 3 of the lowest paths, and a lower one may exist. Moves between sites and conformers are taken to be faster than the step. One calculator jumped between all these structures, which is the likely cause of any warning on its trajectory's energy.", "known_errors": ["Against 15 barriers of small molecules on Ru, Rh, Ir and NiAl, derived from measurements (three are those of functionals that match molecular beams, one of them RPBE), the mean absolute error was 0.41 eV (46% of the mean size) in rev-vdW-DF2, 0.50 (55%) in r²SCAN+rVV10, 0.35 (39%) in optB88-vdW and 0.16 (18%) in RPBE. On average rev-vdW-DF2 put the 7 from the gas 0.56 eV (77%) too low, the 5 splittings on the surface 0.29 eV (31%) too low and the 3 recombinations 0.28 eV (22%) too high. In rev-vdW-DF2, 29 differences between them of over 0.2 eV (0.87 on average) were 58% off, and 86% had the right sign. So rev-vdW-DF2 missed our pass mark (0.2 eV and 25%, with differences under 50% off and 85% right in sign). RPBE met it. Trends between faces are barely tested. No measured case had a halogen, a precursor or a large ligand, or was on Mo or a silicide.", "In all 26 whole reactions that were checked against tabulated enthalpies (of metal halides, carbonyls and RuO₄), all four methods put the way from the gaseous precursor to the film too far uphill, by a mean 1.6 to 1.9 eV a molecule (47% to 57% of the mean size). Their spread doesn't show this error, and how it's shared among the steps is unknown.", "A random 162 steps were searched again on PET-MAD alone, about three times as hard and from another seed. In rev-vdW-DF2 its top was over 0.1 eV lower (about 14% of a typical barrier) in 24, and that much higher in 11. Only 10 of the lower ones were converged saddles that lead to the products, and those were at most 0.5 eV lower.", "As a test of the program alone, VASP made r²SCAN+rVV10 single points on the same structures for 1099 steps of smaller fragments without spin. Its barriers differed from our DFT code's by a mean 0.004 eV (0.6% of their mean size), and by at most 0.03."], "outcome": "On the lowest proposed path DFT couldn't converge this step's saddle, so the barrier is only an estimate, which may be too high or too low. The top is no stationary point: DFT relaxed it with its reacting coordinates held where PET-MAD's path was highest, and with springs on any other bond within the adsorbate that was about to part. Its distances from the slab were held too, as a first relaxation slid away from that point or was otherwise unsound. ", "in_rev-vdW-DF2": {"apart": {"Al(CH3)2*": "Al to 4 Rh; C to 1 Rh (×2)", "F*": "F to 2 Rh"}, "at_the_top": {"bonds_to_the_slab_Å": {"Al1–Rh(s)": [2.5, 2.54], "F10–Rh(s)": [2.09, 2.14]}, "own_bonds_Å": {"Al1–C2": 1.98, "Al1–C6": 1.98}, "bader_charge_e": 0.1, "bader_charges_e": {"Al1": 2.12, "C2": -0.69, "C6": -0.71, "F10": -0.63}, "work_function_eV": {"clean": 5.37, "with_it": 5.34}, "d_band_centre_of_the_bonded_atoms_when_clean_eV": -1.69, "largest_move_of_a_slab_atom_Å": 0.13, "wavenumbers_cm-1": "82i 68i 27i 41 72 86 92 142 148 229 247 344 527 544 547 625 633 670 1139 1155 1368 1371 1376 1383 2889 2906 2957 2979 2984 2996", "structure_Å": "Al1 0.00 0.00 2.16; C2 1.68 -0.09 3.21; H3 2.43 0.63 2.83; H4 2.14 -1.09 3.16; H5 1.48 0.15 4.27; C6 -1.75 0.10 3.09; H7 -1.56 0.35 4.15; H8 -2.29 -0.86 3.07; H9 -2.43 0.86 2.68; F10 0.32 2.92 1.65; Rh(s) 0.29 -1.19 -0.02; Rh(s) 0.29 1.45 0.10; Rh(s) 0.31 4.28 0.07"}}, "notes": ["Al(CH3)2F* has no energy, as it relaxed to Al(CH3)F* + CH3*.", "No barrier was sought between the gas and its adsorbed state."], "run_times": ["a search for a fragment's poses with the learned potential PET-MAD (90 atoms): 964 s on 16 vCPUs (Intel Xeon).", "a search for a step's saddles with the learned potential PET-MAD (90 atoms): 4,295 s on 16 vCPUs (Intel Xeon).", "rev-vdW-DF2 search for a saddle and its ends in our DFT code, with the learned potential PET-MAD choosing the steps (90 atoms): 1,950 s on 16 vCPUs (AMD EPYC).", "rev-vdW-DF2 relaxation of a slab in our DFT code (80 atoms): 67 s on 16 vCPUs (Intel Xeon).", "rev-vdW-DF2 single point on a slab in our DFT code, with a search for lower electronic states, 3 runs (80 to 90 atoms): 36 to 681 s each on 16 vCPUs (AMD EPYC, Intel Xeon).", "r²SCAN+rVV10 single point on a slab in our DFT code, with a search for lower electronic states, 2 runs (80 to 90 atoms): 157 to 323 s each on 16 vCPUs (AMD EPYC).", "optB88-vdW single point on a slab in our DFT code, with a search for lower electronic states, 2 runs (80 to 90 atoms): 93 to 129 s each on 16 vCPUs (Intel Xeon).", "RPBE single point on a slab in our DFT code, with a search for lower electronic states, 2 runs (80 to 90 atoms): 139 to 153 s each on 16 vCPUs (Intel Xeon).", "searches for saddles and their ends with a learned potential, and not DFT (90 atoms): 20 s on one shared H100.", "rev-vdW-DF2 relaxation of a held top in our DFT code, with the learned potential PET-MAD choosing the steps (90 atoms): 131 s on 16 vCPUs (Intel Xeon).", "rev-vdW-DF2 force constants of an adsorbate by finite differences in our DFT code, 2 runs (90 atoms): 889 to 1,023 s each on 16 vCPUs (AMD EPYC, Intel Xeon)."]}